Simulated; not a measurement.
{"formula": "OsGe2", "space_group": "C2/m", "property": "relaxed structure and formation energy", "method": {"name": "r²SCAN", "program": "our DFT code", "known_error": "On alloys and other crystals with few anions or none in our tests, it missed measured formation enthalpies by 0.05 eV per atom and volumes by 1.5% on average. Its competing phases and elements may have used one too. Put on one zero, their energies agreed within 0.13 meV per atom in nine of ten, but about one magnetic run in fifty ended in another state."}, "notes": ["A learned potential took the relaxation's first steps, and DFT finished it. No distortion of lower symmetry was looked for, except any that an order of spins or orbitals brings, so the crystal may be unstable against one.", "The values with spin–orbit coupling rest on a further run, with no atom moved. All the others leave it out. In our tests on six compounds, our DFT code and VASP differed by 0.01 eV per atom on average in the coupling's effect on the formation energy.", "The hull is built from a list of measured and predicted phases of these elements, in the same method. Most of those were relaxed by a learned potential and then loosely by DFT, which in a few left the potential's cell as it was.", "In our tests the cohesive energies of 22 transition metals missed by 0.4 eV per atom on average, and a compound carries its elements' errors in proportion.", "A label such as Ge1 counts that element's sites, in the structure's order.", "The formation energy is relative to hcp Os and diamond Ge."], "caution": "Some of these results are doubtful; see the notes after them.", "structure": {"cell": {"a": 8.995, "b": 3.112, "c": 7.711, "beta": 119.2}, "sites": [["Os", "4i", 0.1545, 0, 0.2012], ["Ge", "4i", 0.144, 0, 0.5321], ["Ge", "4i", 0.3987, 0, 0.1085]], "relaxed_in": "r²SCAN", "before_relaxation": {"source": "a calculated one from the Materials Project", "space_group": "C2/m", "cell": {"a": 9.001, "b": 3.114, "c": 7.716, "beta": 119.21}, "sites": [["Os", "4i", 0.1547, 0, 0.2014], ["Ge", "4i", 0.1439, 0, 0.532], ["Ge", "4i", 0.3987, 0, 0.1086]]}}, "values": {"formation_energy_eV_per_atom": -0.058, "energy_above_hull_meV_per_atom": 0, "cohesive_energy_eV_per_atom": 5.35, "band_gap_eV": 0.0, "states_at_fermi_level_per_eV_per_atom": 0.09, "unenhanced_sommerfeld_coefficient_mJ_per_K2_per_mol_of_atoms": 0.21, "density_g_per_cm3": 11.83, "volume_Å3_per_atom": 15.7, "magnetic_order": "none", "formation_energy_with_spin_orbit_eV_per_atom": -0.04, "band_gap_with_spin_orbit_eV": 0.0, "states_at_fermi_level_with_spin_orbit_per_eV_per_atom": 0.07, "dimensions_of_bonding": 3, "is_polar": false, "nearest_neighbours_Å": {"Ge–Ge": 2.39, "Os–Ge": 2.51}, "neighbours": {"Os": "8 Ge at 2.51 to 2.69 Å and 3 Os (1 at 2.99 and 2 at 3.11 Å)", "Ge1": "3 Ge (1 at 2.39 and 2 at 2.69 Å) and 3 Os (2 at 2.51 and 1 at 2.60 Å)", "Ge2": "5 Os (2 at 2.57, 1 at 2.62 and 2 at 2.69 Å) and 3 Ge (2 at 2.83 and 1 at 3.02 Å)"}, "lowest_mixture_of_other_formulas": [{"formula": "Os2Ge3", "space_group": "Pbcn", "share_of_atoms": 0.833, "formation_energy_eV_per_atom": -0.055, "structure_is_from": "the Materials Project"}, {"formula": "Ge", "share_of_atoms": 0.167}], "energy_above_that_mixture_meV_per_atom": -11}, "measured": ["Measured: density 11.9 g/cm³ (monoclinic, X-ray density).", "Measured: density 11.1 g/cm³ (monoclinic, pycnometric)."], "notes_on_the_results": {"notes": ["The states at the Fermi level are averaged over about 0.1 eV. Its bands overlap so little that this average may be what gives it most of them, so they and the Sommerfeld coefficient are only rough.", "Learned potentials relaxed some other structures of this formula and put them higher, and DFT didn't calculate them. The nearest is in space group Cmce, and is estimated to lie about 90 meV per atom higher.", "The relaxed crystal is itself among the listed phases, one from the Materials Project, and the Materials Project or the COD lists a sample in its space group.", "No lower state came from starting with parallel spins.", "It has no gap, as the valence and conduction bands overlap, by at least 0.08 eV.", "With spin–orbit coupling it has no gap, as the valence and conduction bands overlap by at least 0.07 eV. Without it there is none, as they overlap by at least 0.08 eV. The two overlaps come from different k-points, so a change in them needn't all be the coupling's.", "Its bands, in r²SCAN, touch or overlap only slightly, and that functional can close a real gap."]}, "run_times": {"relaxation_and_ground_state": ["Our DFT code, r²SCAN single point, 5 runs (6 atoms): from 8 s (400 k-points, light settings) to 24 s (1,080 k-points) on 4 vCPUs (AMD EPYC), summing to 74 s.", "Our DFT code, r²SCAN relaxation (6 atoms, 450 k-points, 6 steps): 8 s on 16 vCPUs (AMD EPYC).", "Our DFT code, r²SCAN single point with band energies, 2 runs (6 atoms, 525 k-points): 12 s (bands at 637 k-points) and 21 s (bands at 2,243 k-points) on 16 vCPUs (AMD EPYC).", "Our DFT code, r²SCAN single point with band energies, 2 runs (6 atoms, 525 k-points): 10 s (bands at 15 k-points) and 11 s (bands at 23 k-points) on 4 vCPUs (AMD EPYC).", "Our DFT code, r²SCAN single point with density of states (6 atoms, 225 k-points, 1,800-point k-mesh for the density of states): 8 s on 16 vCPUs (AMD EPYC).", "Our DFT code, r²SCAN+SOC single point with density of states (6 atoms, 225 k-points, 1,800-point k-mesh for the density of states): 69 s on 16 vCPUs (AMD EPYC).", "Our DFT code, r²SCAN+SOC single point with band energies (6 atoms, 225 k-points, bands at 13 k-points): 8 s on 16 vCPUs (AMD EPYC).", "Together these used 40 vCPU-minutes."]}}